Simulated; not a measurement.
{"formula": "Ca9Sn3O2", "space_group": "P-3m1", "property": "orbital make-up of the electronic states", "method": {"name": "r²SCAN, with Löwdin's projections of the states", "program": "our DFT code", "known_error": "In our tests on 61 crystals, our DFT code and VASP agreed within 0.05 eV on a centre and 1 point on a share nine times in ten, but another choice of orbitals often changes a share by 10 to 60% of itself, and typically moves a centre by 0.1 eV, or by 0.3 for an early metal's d and 0.7 for a metal's p."}, "notes": ["Our DFT code projects the states on free atoms' orbitals, made orthogonal by Löwdin's method, and our own script averages over energy, so counts and shares are approximate.", "A shell's centre is the mean energy of the middle 80% of its filled states, over all its element's atoms, and its marks are the means around their 10% and 90% points. Its count includes its share of the bonds, so a formally empty shell has one too.", "What a shell has below the lowest energy that is counted, as in the 2s bands of N, O and F, is left out, so its count can be short.", "Energies are from the valence-band top, and states are counted down to −12 eV, or −17 for Sn 5s. A shell may have gaps between its marks, so its centre is a mean and needn't be a level. Weight in a distant band can pull a mark far out, and the centre too.", "The shares of the highest filled and the lowest empty state are means over any states that are degenerate with them. Those within 0.3 eV can differ, since a flatter band nearby can outweigh that state.", "The rest of the states lies in shells that aren't named, such as most elements' outer s, or in no orbital, as between the atoms. Most metals' empty p shells aren't projected on, so their neighbours' counts and shares take in part of that weight.", "The empty d shell of Ca is projected on for the shares, and not for the counts.", "The d shell of Ca is wide enough to take in part of the neighbours' states, so its weight in the filled states can be too high.", "These states are calculated without spin–orbit coupling, which would split Sn 5p."], "caution": "The crystal's structure or ground state is in some doubt; see the notes after the results.", "values": {"filled_shells": {"Sn 5s": {"electrons_per_atom": 1.7, "centre_eV": -6.98, "lower_mark_eV": -7.4, "upper_mark_eV": -5.3}, "Sn 5p": {"electrons_per_atom": 4.5, "centre_eV": -1.53, "lower_mark_eV": -2.6, "upper_mark_eV": -0.7}, "O 2p": {"electrons_per_atom": 5.4, "centre_eV": -5.02, "lower_mark_eV": -5.3, "upper_mark_eV": -4.6}}, "shares_within_0.3_eV_of_the_valence_band_top_percent": {"Ca 3d": 54, "Sn 5p": 13, "O 2p": 2, "the rest": 32}, "shares_within_0.3_eV_of_the_conduction_band_bottom_percent": {"Ca 3d": 79, "Sn 5p": 8, "the rest": 12}, "shares_of_the_highest_filled_state_percent": {"Ca 3d": 61, "Sn 5p": 11, "O 2p": 1, "the rest": 27}, "shares_of_the_lowest_empty_state_percent": {"Ca 3d": 86, "the rest": 14}}, "structure": {"cell": {"a": 6.902, "c": 8.457}, "sites": [["Ca", "3e", 0.5, 0, 0], ["Ca", "6i", 0.1707, 0.8293, 0.3274], ["Sn", "1a", 0, 0, 0], ["Sn", "2d", "1/3", "2/3", 0.667], ["O", "2d", "1/3", "2/3", 0.1637]], "relaxed_in": "r²SCAN", "starting_structure": "a calculated one from the Alexandria database"}, "ground_state": {"method": "r²SCAN", "program": "our DFT code", "energy_above_hull_meV_per_atom": 20, "magnetic_order": "none"}, "notes_on_the_results": {"notes": ["The remaining notes are on the crystal's structure and ground state.", "In r²SCAN, a gap as narrow as this crystal's is often half the real one, or less."]}, "run_times": {"this_property": ["Our DFT code, r²SCAN single point with density of states, 2 runs (14 atoms, 100 k-points, 700-point k-mesh for the density of states): 16 to 20 s each on 16 vCPUs (AMD EPYC).", "Of these, the runs added for the analysis of the shells (methods run: r²SCAN) used 4.3 vCPU-minutes.", "Of these, the runs added for the analysis of the band edges (methods run: r²SCAN) used 5.3 vCPU-minutes.", "A calculation may also rest on runs that weren't added for it."]}}